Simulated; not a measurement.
{"formula": "AlH4", "space_group": "P-31m", "property": "spin–orbit splittings at the band edges", "method": {"name": "r²SCAN with spin–orbit coupling", "program": "dft", "known_error": "In our tests on 11 semiconductors with no atom heavier than tellurium, r²SCAN's split-off energies were typically 5% under the measured ones (in Carrier and Wei, arXiv:cond-mat/0403409), while its gaps are usually too narrow, and its spin splittings have had only one test against measurement (Sakano et al., arXiv:1205.3005)."}, "notes": ["The bands, and so the gap, were made self-consistent with spin–orbit coupling, with no atom moved.", "The crystal has an inversion, which with time reversal keeps every level twofold, so no band's spins are split.", "Coordinates of k are in the reciprocal axes of the conventional cell.", "The remaining notes are on the crystal's structure and ground state.", "The gap in r²SCAN+rVV10 is typically 20 to 30% too narrow, by our tests."], "structure": {"cell": {"a": 4.506, "c": 6.713}, "sites": [["Al", "2c", "1/3", "2/3", 0], ["H", "2e", 0, 0, 0.4445], ["H", "6k", 0.358, 0, 0.1425]], "relaxed_in": "r²SCAN+rVV10", "starting_structure": "a calculated one from the Alexandria database"}, "values": {"r²SCAN_gap_without_the_coupling_eV": 4.66, "r²SCAN_gap_with_the_coupling_eV": 4.65, "valence_top_at": "near k = (0.66, −0.33, 0.39)", "conduction_bottom_at": "Γ", "valence_spin_splitting_meV": 0, "valence_spin_splitting_coefficient_α_eV_Å": 0, "conduction_spin_splitting_meV": 0, "conduction_spin_splitting_coefficient_α_eV_Å": 0}, "ground_state": {"method": "r²SCAN+rVV10", "program": "dft", "energy_above_hull_meV_per_atom": 47, "magnetic_order": "none"}, "notes_on_the_results": {"notes": ["Without the coupling, neither edge is a threefold level that lies clear of the other bands, so no split-off energy is given.", "The remaining notes are on the crystal's structure and ground state.", "The crystal's relaxation began in space group C2/m with 10 atoms in the primitive cell, and ended within 0.03 Å of the higher symmetry of space group P-31m."]}, "run_times": {"this_property": ["r²SCAN single point, 2 runs (10 atoms): 6 s (75 k-points) and 8 s (320 k-points) on 4 vCPUs (Intel Xeon).", "r²SCAN single point with band energies, 2 runs (10 atoms, 75 k-points): 7 s (bands at 151 k-points) and 7 s (bands at 79 k-points) on 4 vCPUs (Intel Xeon).", "r²SCAN+SOC single point with band energies (10 atoms, 75 k-points, with a search for the band edges over many further k-points): 4 s on 16 vCPUs (Intel Xeon).", "Together these used 2.9 vCPU-minutes."]}}